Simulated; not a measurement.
{"film": "amorphous In–Ga–Zn oxide (In:Ga:Zn = 3:1:1)", "defect": "one added H", "series": "Added H atoms in amorphous In–Ga–Zn oxide (In:Ga:Zn = 3:1:1), from site to site", "method": "Plane-wave PAW DFT in our DFT code, at the one k-point (¼, ¼, ¼) and at the film's own fixed lattice. r²SCAN found the structures, with the middle of a smooth cutoff at 330 eV in the searches and then at 540 eV. HSE06, DD-PBE0 and HISS are single points at those structures, at 510 eV. DD-PBE0 has 1/ε∞ = 0.26 of exact exchange, by the film's calculated ε∞, and HISS is a double range-separated hybrid. An even number of electrons was relaxed without spin, and then tested for a lower magnetic state in r²SCAN, but in the hybrids only at saddles with a narrow gap. \"HSE06, relaxed\" is no single point, but has each structure converged again in HSE06. At each charge DFT relaxed starting structures about the site, and for a full shell that stayed there a learned potential proposed more. The lowest form at the site was taken, which needn't be the lowest in the cell. Where hops were searched, it then settled, step by step, into any lower minimum that it reaches with its electrons kept, either over less than 0.2 eV or, if that minimum is no hop away, by a way no higher than its lowest hop. Values are for the settled form unless they say otherwise. H was searched throughout one sphere, of radius 3.5 Å about an O, so its forms lie at different places. At +1 it's a hydroxyl. At −1 it was searched as H⁻ on metal, and separately as a hydroxyl beside two electrons that metals trap within 4.2 Å of the H, and a level takes the lower of those in each method unless it says otherwise. That second search mostly began by drawing two metals together as the O between them made way. It had no learned potential, hops or settling, so how fast its form arises is unknown, and charge 0 wasn't started from it. A formation energy has the Fermi level at the conduction edge, counts O from ½O₂ and H from ½H₂ at rest, and has Kumagai and Oba's correction for a charge's images. A level (q/q′) is the Fermi level at which those charges tie. Levels are counted from the same method's conduction edge in the perfect cell, with its atoms at rest, so a negative one is in the gap and a positive one in the band. That edge is at Γ, from a 2×2×2 mesh. Electrons that spread over more than a quarter of the atoms are the band's, and give no value. Atoms' shares and charges, lengths and harmonic wavenumbers are r²SCAN's. A free energy adds the ideal gas and three modes for each atom that comes or goes, and no other change in the film's vibrations or edges. To see whether the glass itself had relaxed, each full shell's form was undone, with any missing O put back in the best of up to 25 holes. A form one hop away wasn't, and may include such a gain. It's the end of one of the lowest few hops, and others may end lower. In, Ga and Zn count as bonded to O within 2.65, 2.35 and 2.5 Å, and to H within 2.45, 2.2 and 2.25. A bond to O is broken or made if it passes that by 0.15 Å on both sides. Coordinates are in Å from the O, the vacant site, the H or the middle of two H.", "film's_making": "The film is modelled by 8 cubic, periodic and stoichiometric cells of 168 atoms, with no surface and no hydrogen of their own. A learned potential cooled each from a melt, at 10 K/ps from 1,900 to 700 K, at no pressure. r²SCAN relaxed the cells to zero pressure, though a cube keeps a shear stress of about 1 GPa, and aged them: it put a vacancy (neutral, and +2) or a proton at each O, or a hydride beside each metal atom, relaxed, undid that and relaxed again, and kept any form that was over 0.04 eV lower with no O–O or metal–metal bond. A wider search can still find lower ones. A sputtered or ALD film isn't made so, and its structure may differ.", "known_errors": "At 34 sites r²SCAN's search was repeated with twice the effort and another seed. Of their 60 forms, 49 kept their energy within 0.05 eV. Seven came out lower, by up to 0.4 eV (about 30% of r²SCAN's gap), and four higher, by up to 0.75. Forms in five compositions were relaxed again in cells eight times as large, in r²SCAN at the lower cutoff and with no new search. Some bare vacancies then gave their electrons to the band, and fell by 0.4 to 1.5 eV (30% of r²SCAN's gap or more), so the small cell can hold forms that a film wouldn't. They were all three neutral ones whose filled level lay within 0.3 eV of the conduction edge, three of 13 from there to 0.7, and seven of nine at +1 within 0.6, but none of 13 deeper forms. With electrons kept at the defect, 39 levels moved by 0.05 eV (root mean square; 4% of that gap), and 81 formation energies by 0.06, but 20 others, in which more than five atoms move over 0.5 Å, by 0.18 (15%). At the same structures, 16 r²SCAN levels differed in VASP by 0.04 eV, and 40 formation energies by 0.07 (root mean squares; 3 and 5% of the gap). From each method's conduction edge, 29 levels lay on average 0.57 eV higher in r²SCAN than in the RPA with G₀W₀'s edge, and 0.40 higher in HSE06 (19 and 14% of G₀W₀'s gap). DD-PBE0's and HISS's differed from the RPA's by 2 and 5% of it (root mean squares), though their gaps are 17% wider. Those tests were made before the hydroxyl was searched at −1. With about twice the starts its energy stayed within 0.05 eV at 17 of 24 sites, fell at six, by up to 0.3 eV (about 25% of r²SCAN's gap), and rose at one, by 0.4. A site then also starts from the whole cell's other minima, which lowered about one in eight, by a median of 0.3 eV and up to 1.2. Others may be missed by as much. In cells eight times as large, 20 forms with two electrons trapped beside one H were relaxed again too. Five of the nine whose filled level lay over r²SCAN's conduction edge or within 0.3 eV of it gave them to the band, but none of 11 deeper ones. With their electrons kept, their levels moved by 0.05 eV (root mean square; 3% of r²SCAN's gap). With the hydroxyl, 13 r²SCAN levels differed in VASP by 0.02 eV (2% of the gap), and 11 lay on average 0.57 eV over the RPA's, HSE06's 0.36 over, DD-PBE0's 0.04 under and HISS's 0.06 over (19, 12, 1 and 2% of G₀W₀'s gap). The correction for images puts its whole charge at the H, which by a model of two point charges lowers its level by about 0.02 eV.", "lab_check": "We found no measured thermodynamic level or formation energy of this defect in an amorphous film, so those and their trends with composition are unchecked. r²SCAN and HSE06 make H a shallow donor in crystalline ZnO, In₂O₃ and β-Ga₂O₃, as H or muonium is observed to be, while DD-PBE0 and HISS put its (+1/−1) level 0.3 eV under β-Ga₂O₃'s conduction edge. In dense amorphous InGaZnO₄ each method makes the lowest H⁺ stabler than the lowest H⁻ up to the conduction edge, in all eight cells, and in HSE06 no neutral atom was stable at any of 58 sites, as measured carriers and muons imply. A hydroxyl beside two trapped electrons, which was searched after that check, is stabler than the cell's lowest H⁺ at the edge in one of them in DD-PBE0 and HISS, and in none in r²SCAN or HSE06. With no bar set, H⁻'s filled level there (at the 50 or so sites where it stood out from the valence band) was on average 27% shallower in HSE06 than a measured state that grows with H but may be OH's, and 3 to 6% deeper in HISS and DD-PBE0. Five of hydrogen's harmonic wavenumbers in crystalline ZnO and In₂O₃ were 5.3% from measured ones in r²SCAN (root mean square, with the stretches' anharmonicity taken out), which just misses our bar of 5%. HSE06's gap of amorphous InGaZnO₄ is 21% under measured ones, and DD-PBE0's and HISS's are 8 to 9% over.", "cell": {"atoms": "In42 Ga14 Zn14 O98", "side_Å": 12.97, "film's_density_g/cm³": 6.27}, "site": "cell 8, site 148, an O that was chosen at random, apart from its cell's others", "cell's_gap_eV": {"r²SCAN": 0.95, "HSE06": 2.0, "DD-PBE0": 2.79, "HISS": 2.9, "HSE06, relaxed": 2.06}, "calculated_static_permittivity_in_the_correction": 13.9, "charges": [{"charge": "+1", "starting_structures": "53, of which 8 went to another place or bonding", "hydrogen_is": "a hydroxyl", "hydrogen": [{"nearest_O_Å": 0.982, "next_O_Å": 1.91, "between_those_O_Å": 2.69, "nearest_O's_metals": "Ga at 1.93 Å (5 O), Ga at 2.11 Å (6 O), In at 2.62 Å (6 O)", "Bader_charge_e": 0.61}], "from_the_chosen_site_Å": 1.1, "film's_change": {"furthest_move": "In by 0.52 Å", "move_over_0.5_Å": "1 In", "bonds_made": "1 In–O"}, "atoms_within_3.5_Å_xyz": "H 0.00 0.00 0.00; O -0.83 -0.52 -0.05; O 1.85 -0.47 0.09; O 0.43 2.14 0.08; Ga -2.19 0.67 0.66; O 0.10 0.45 -2.52; In 0.90 -2.36 0.67; Ga -1.56 -0.53 -2.03; O -2.25 1.38 -1.19; In 2.02 -0.68 -1.98; In 2.38 1.63 0.38; In -0.49 2.60 -1.72; O 0.94 -1.64 2.59; O -2.01 0.08 2.51; O -2.16 2.43 1.29", "H's_wavenumbers_cm⁻¹": [3422, 1028, 837], "formation_energy_eV": {"r²SCAN": -1.69, "HSE06": -1.56, "DD-PBE0": -1.23, "HISS": -1.24, "HSE06, relaxed": -1.52}, "of_which_the_images'_correction_in_r²SCAN_eV": 0.1, "to_add_for_a_free_energy_eV": {"for its H, against 0.05 bar of H₂": {"250 °C": 0.57}}}, {"charge": "0", "searched_without": "any start from the hydroxyl beside trapped electrons, which with one electron may be a form too, and the lowest", "starting_structures": "2, of which 1 trapped their charge elsewhere in the film and 1 gave electrons to the conduction band", "no_form": "r²SCAN found none here, and the hybrids weren't tried."}, {"charge": "−1", "searched_as": "H⁻ on metal", "starting_structures": "45, of which 2 went to another place or bonding and 24 gave electrons to the conduction band", "hydrogen_is": "H on metal", "hydrogen": [{"nearest_O_Å": 2.564, "its_metals": "In at 1.80 Å (5 O), In at 2.18 Å (5 O)", "Bader_charge_e": -0.4}], "from_the_chosen_site_Å": 2.3, "film's_change": {"furthest_move": "O by 2.15 Å", "move_over_0.5_Å": "4 O and 1 In", "bonds_broken": "4 In–O", "bonds_made": "5 In–O and 1 Zn–O"}, "atoms_within_3.5_Å_xyz": "H 0.00 0.00 0.00; In 0.49 -0.06 -1.73; In -0.12 -1.99 0.88; O -2.55 0.27 -0.08; O 0.57 -2.34 -1.11; O 2.10 -1.38 1.01; In 1.08 2.53 0.64; O 1.66 1.88 -1.34; O -1.33 1.05 -2.34; O -0.43 -1.05 2.66; O -0.91 2.73 0.36; O 2.71 -0.61 -1.73; O 1.59 1.52 2.46", "H's_wavenumbers_cm⁻¹": [1480, 852, 565], "highest_filled_Kohn–Sham_level_with_over_8%_on_H,_where_near_or_over_the_valence_edge_eV": {"HSE06": -1.62, "DD-PBE0": -2.41, "HISS": -2.49}, "formation_energy_eV": {"r²SCAN": 1.75, "HSE06": 1.64, "DD-PBE0": 1.29, "HISS": 1.31}, "of_which_the_images'_correction_in_r²SCAN_eV": 0.07, "to_add_for_a_free_energy_eV": {"for its H, against 0.05 bar of H₂": {"100 °C": 0.29}}}, {"charge": "−1", "searched_as": "a hydroxyl beside two trapped electrons", "starting_structures": "98, of which 71 gave electrons to the conduction band, 8 went to another place or bonding and 7 trapped their charge elsewhere in the film", "hydrogen_is": "a hydroxyl", "hydrogen": [{"nearest_O_Å": 0.979, "next_O_Å": 2.14, "between_those_O_Å": 3.09, "nearest_O's_metals": "Ga at 1.90 Å (4 O), In at 2.25 Å (6 O)", "Bader_charge_e": 0.6}], "trapped_electrons": {"of_the_highest_filled_level": "In with 3 O has 24% (and gains 0.83 e), In with 5 O has 10% (and gains 0.32 e)", "closest_of_those_metals": "In–In at 2.93 Å, against 5.42 in the perfect film"}, "from_the_chosen_site_Å": 2.4, "film's_change": {"furthest_move": "In by 1.81 Å", "move_over_0.5_Å": "5 In and 4 O", "bonds_broken": "6 In–O", "bonds_made": "2 In–O and 1 Zn–O"}, "atoms_within_3.5_Å_xyz": "H 0.00 0.00 0.00; O 0.11 -0.57 -0.79; O 0.23 1.52 1.49; O -1.24 -1.32 1.42; Ga -0.09 0.13 -2.54; In -0.84 2.44 -0.06; In 2.07 -1.52 -0.22; Ga -1.89 -1.83 -0.28; O 1.72 -1.19 1.83; O -2.67 1.23 0.67; O -1.28 1.53 -2.27; O 3.03 0.44 0.08; O 0.94 2.64 -1.28; In 2.12 0.87 2.10; Ga -2.27 -0.07 2.34; O -2.94 -0.71 -1.34", "H's_wavenumbers_cm⁻¹": [3475, 1039, 717], "trapped_electrons'_Kohn–Sham_level_eV": {"r²SCAN": -0.49, "HSE06": -1.06, "DD-PBE0": -1.79, "HISS": -1.59, "HSE06, relaxed": -1.16}, "formation_energy_eV": {"r²SCAN": 1.16, "HSE06": 0.83, "DD-PBE0": 0.49, "HISS": 0.53, "HSE06, relaxed": 0.79}, "of_which_the_images'_correction_in_r²SCAN_eV": -0.04, "relaxed_at_+1,_in_r²SCAN_at_the_lower_cutoff": {"over_the_form_given_at_+1_eV": 0.0, "film's_furthest_atom_from_its_first_place_Å": 0.52}}], "level_(+1/−1)_from_the_conduction_edge_eV": {"r²SCAN": 1.42, "HSE06": 1.2, "DD-PBE0": 0.86, "HISS": 0.88, "HSE06, relaxed": 1.16}, "that_level_with_each_form_at_−1_eV": {"searched as H⁻ on metal": {"r²SCAN": 1.72, "HSE06": 1.6, "DD-PBE0": 1.26, "HISS": 1.27}, "searched as a hydroxyl beside two trapped electrons": {"r²SCAN": 1.42, "HSE06": 1.2, "DD-PBE0": 0.86, "HISS": 0.88, "HSE06, relaxed": 1.16}}, "stable_charge_at_the_conduction_edge,_before_any_hop": {"r²SCAN": "+1", "HSE06": "+1", "DD-PBE0": "+1", "HISS": "+1", "HSE06, relaxed": "+1"}, "those_methods_agree_on_it": true, "notes": ["In the first form at −1, relaxing in HSE06 led to another structure, with a move of 0.6 Å, so that has no value.", "In the first form at −1, the film doesn't go back once the defect is undone, but in r²SCAN stays 0.87 eV over where it began.", "In the second form at −1, a start whose charge was trapped further off, and so doesn't count as this defect's, lay 0.8 eV lower in the search."], "note_on_the_runs": "A run of rough relaxations has up to four, with the time of all and the steps of the longest.", "run_times": ["rough r²SCAN relaxations of a search, in our DFT code, 31 runs (168 to 169 atoms): 62 to 616 s each on 8 vCPUs (AMD EPYC).", "relaxations with a learned potential, and not DFT, 2 runs (169 atoms): 8 to 9 s each on one shared H100.", "r²SCAN relaxation and single point, in our DFT code, 5 runs (168 to 169 atoms): 191 to 304 s each on 8 vCPUs (AMD EPYC).", "single points in HSE06, DD-PBE0, HISS, with the search for lower states, in our DFT code, 3 runs (168 to 169 atoms): 38 to 52 s each on one H200.", "HSE06 relaxation and single point, in our DFT code, 3 runs (168 to 169 atoms): 22 to 31 s each on one H200.", "r²SCAN force constants by finite differences, in our DFT code, 3 runs (169 atoms): 329 to 506 s each on 8 vCPUs (AMD EPYC).", "the molecule H₂ in each method, in our DFT code (2 atoms): 46 s on one H200.", "rough r²SCAN relaxations of a search, in our DFT code, 27 runs (168 to 169 atoms): 278 to 1,649 s each on 4 vCPUs (AMD EPYC, Intel Xeon).", "single points in HSE06, DD-PBE0, HISS, with the search for lower states, in our DFT code (169 atoms): 43 s on one H100.", "HSE06 relaxation and single point, in our DFT code (169 atoms): 25 s on one H100.", "single points in r²SCAN, HSE06, DD-PBE0, HISS, with the search for lower states, in our DFT code (168 atoms): 119 s on one H200.", "single points in HSE06, with the search for lower states, in our DFT code (168 atoms): 42 s on one H200."]}